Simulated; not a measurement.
{"what": "The passage of one Sn atom through monolayer 1H-NbS₂ with one S vacancy in the upper face.", "series": ["Metals through monolayer 1H-NbS₂ with one S vacancy in the upper face (the metal changes)", "Sn through openings in monolayer 1H-NbS₂ (the opening changes)", "Sn through sheets with one chalcogen vacancy in the upper face (the sheet changes)"], "method": "Plane-wave PAW DFT in our DFT code, with a smooth cutoff about 330 eV, Gaussian smearing of 0.1 eV, a dipole correction and a search for lower electronic states at each minimum and top. Structures, and every value that names no other method, are from rev-vdW-DF2 on a shifted 2×2 k-mesh, at its own lattice constant. The values of r²SCAN+rVV10, RPBE are single points at those structures, and not their own minima or saddles. RPBE has no dispersion. In our tests r²SCAN+rVV10 made cells of this sheet magnetic with no guest, which is probably false and makes that method's values noisy. Each value under energies includes the change that rev-vdW-DF2 gave on a shifted 4×4 k-mesh. The periodic cell is neutral, with one guest, and the sheet free-standing, with no substrate, metal film or field. Energies are static, with no zero-point or thermal terms, and with collinear spin and no spin–orbit coupling.", "search": "The learned potential PET-MAD-S 1.6 proposed the structures: it dropped the atom on up to ten spots of each face (or of one, where they're alike) and put it at 16 random places in the sheet, all within 2.5 Å of the defect's middle, and relaxed 14 ways through, of which 3 had their minima relaxed in DFT. The minima and tops given here were then relaxed in rev-vdW-DF2, with every atom free and the cell fixed, the tops by a climbing elastic band. The atom was also dropped into the widest channel in rev-vdW-DF2 itself. The path is the lowest over all those hops, which may be joined through copies by symmetry. Hops that looked far lower than the highest weren't climbed. No path was tried on which the atom stays behind in place of one of the sheet's, so a lower route may exist. The landings and the path were chosen on the coarser k-mesh. In choosing the deepest minimum, one more within 0.15 eV of the lowest was also compared on the finer one.", "lab_check": "The barriers are unchecked, as we found no measured one for a metal's passage through a known opening. Against related measurements, mostly on supported sheets or bulk crystals, r²SCAN+rVV10 missed two of our marks. Taking a top under the free atom's energy plus 0.3 eV as passable, it gave 4 of 5 reported outcomes (3 of them inferred with DFT's help), but not the only one that was blocked, Au at bilayer silica. For K on graphene it gave a binding 46% (0.46 eV) stronger, and a height just over 7% lower, than those on graphite, against marks of 25% and 7%. It met our marks on 6 bond lengths in graphene's holes (1.2% off on average; 4 are EXAFS fits of N-doped carbon powders) and on adatoms' sites and magnetism (5 of 6 right, but not Co's site).", "known_errors": "The search can miss a lower path or minimum. A second one, with other random starts and twice the effort, moved 5 of 58 random cases' barriers by over 0.1 eV: one down by 0.4 eV (53%), and four up by 8 to 14%. Another learned potential led DFT to a barrier over 0.1 eV lower in 2 of 27 (by 4 to 5%), and to such a deeper minimum in 1 of 28 (by 7% of its binding). Cells about twice as large moved 10 barriers by 0.05 eV on average (1.5% of their mean, but 45% of the smallest), and their binding energies by up to 7%, though the cases that depend most on the k-mesh weren't among them. In 4 cases VASP, on the same structures, differed by up to 0.02 eV in the barrier (at most 8%) and up to 0.13 eV in the binding energy (29% of that one).", "definitions": "A minimum counts if the guest has pulled none of the sheet's atoms from its place and lies within 3.3 Å of the defect's axis, or else only where no other was found. A landing is the lowest such one that an atom dropped from that side relaxed into, which can lie within the sheet, or at which the proposed paths stopped at over 2.1 Å from the middle on that side, if the way from there has the same top. A barrier is the path's top over that landing, so it leaves out the energy to get away again afterwards. The binding energy is the free atom's and the empty sheet's, less that of the deepest minimum that counts, which needn't lie on the path. A height is over the sheet's middle plane, as that lies about the atom. The solid metal is β-Sn.", "empty_sheet": {"cell": "Nb16S31", "unstrained_lattice_constant_A": 3.332, "faces_are_alike": false, "widest_straight_channel_radius_to_the_nuclei_A": 1.91, "cell_moment_muB": {"rev-vdW-DF2": 0.0, "r²SCAN+rVV10": 0.02, "RPBE": 0.0}, "work_function_of_the_upper_face_eV": 6.08, "about": "This is the lowest form that was found from starts near the plain cut. One whose atoms have hopped to other sites could be lower.", "largest_move_as_the_opening_relaxed_A": 0.56}, "free_atom_moment_muB": {"rev-vdW-DF2": 2.0, "r²SCAN+rVV10": 2.0, "RPBE": 2.0}, "energies": {"barrier_from_above_eV": {"rev-vdW-DF2": 4.15, "r²SCAN+rVV10": 4.27, "RPBE": 4.25}, "barrier_from_below_eV": {"rev-vdW-DF2": 4.07, "r²SCAN+rVV10": 4.21, "RPBE": 4.23}, "binding_energy_eV": {"rev-vdW-DF2": 3.63, "r²SCAN+rVV10": 3.59, "RPBE": 2.91}, "top_over_the_free_atom_eV": {"rev-vdW-DF2": 0.52, "r²SCAN+rVV10": 0.68, "RPBE": 1.34}, "deepest_minimum_over_the_solid_metal_eV": {"rev-vdW-DF2": -0.33}, "top_over_the_solid_metal_eV": {"rev-vdW-DF2": 3.81}, "deepest_minimum_over_an_adatom_on_the_perfect_sheet_eV": {"rev-vdW-DF2": 0.62, "r²SCAN+rVV10": 0.26, "RPBE": 0.55}, "top_over_an_adatom_on_the_perfect_sheet_eV": {"rev-vdW-DF2": 4.77, "r²SCAN+rVV10": 4.53, "RPBE": 4.8}}, "agreement": {"barrier_from_above": "The 3 functionals span 0.12 eV (3% of rev-vdW-DF2's value), and agree on the sign.", "binding_energy": "The 3 functionals span 0.72 eV (20% of rev-vdW-DF2's value), and agree on the sign.", "top_over_the_free_atom": "The 3 functionals span 0.82 eV (158% of rev-vdW-DF2's value), and agree on the sign."}, "rates": {"about": "log₁₀ of the passages a second of an atom at the upper landing, by Arrhenius's law with an assumed, and not calculated, attempt frequency of 10¹³ per second. It leaves out getting away on the far side, and the atom's leaving by easier ways.", "at_100_C": {"rev-vdW-DF2": -43.1, "r²SCAN+rVV10": -44.7, "RPBE": -44.4, "spread_in_decades": 1.6}, "at_400_C": {"rev-vdW-DF2": -18.1, "r²SCAN+rVV10": -19.0, "RPBE": -18.8, "spread_in_decades": 0.9}}, "landing_from_above": {"height_A": 2.6, "nearest_neighbours_A": {"S": [2.72, 2.73], "Nb": [3.19, 3.19]}, "guest_hirshfeld_moment_muB": 0.0, "guest_bader_charge_e": 0.58, "largest_move_of_a_sheet_atom_A": 0.52, "cell_moment_muB": {"rev-vdW-DF2": 0.0, "r²SCAN+rVV10": 0.05, "RPBE": 0.0}, "work_function_of_the_upper_face_eV": 5.83}, "landing_from_below": {"height_A": -3.22, "nearest_neighbours_A": {"S": [2.6, 2.6, 2.66], "Nb": [3.21]}, "guest_hirshfeld_moment_muB": 0.0, "guest_bader_charge_e": 0.99, "largest_move_of_a_sheet_atom_A": 0.21, "cell_moment_muB": {"rev-vdW-DF2": 0.0, "r²SCAN+rVV10": 1.78, "RPBE": 0.0}, "work_function_of_the_upper_face_eV": 6.03}, "top_of_the_path": {"height_A": -0.39, "nearest_neighbours_A": {"S": [2.36], "Nb": [2.62, 2.82, 2.82]}, "guest_hirshfeld_moment_muB": 0.0, "guest_bader_charge_e": 0.41, "sheet_bonds_opened": ["Nb–S from 2.38 to 4.91 Å"], "sheet_bonds_made": ["Nb–S from 3.96 to 2.63 Å"], "largest_move_of_a_sheet_atom_A": 1.54, "cell_moment_muB": {"rev-vdW-DF2": 0.0, "r²SCAN+rVV10": 1.58, "RPBE": 0.0}, "work_function_of_the_upper_face_eV": 5.88, "energy_of_bending_the_sheet_alone_eV": 4.76}, "path": {"about": "From above to below, in rev-vdW-DF2, without the finer mesh. Energies count from the landing from above, and the images' include the smearing's entropy.", "steps": [{"minimum_eV": 0.0, "height_A": 2.6, "nearest_neighbours_A": {"S": [2.72, 2.73], "Nb": [3.19, 3.19]}}, {"hop": "climbed", "top_eV": 4.18, "images_height_A": [2.6, 2.6, 1.98, 0.8, -0.39, -1.33, -2.35, -3.23, -3.22], "images_eV": [0.0, 0.01, 1.35, 3.49, 4.18, 3.97, 3.34, 1.11, 0.11], "images_cell_moment_muB": [0, 0, 0, 0, 0, 0, 0, 0, 0]}, {"minimum_eV": 0.1, "height_A": -3.22, "nearest_neighbours_A": {"S": [2.6, 2.6, 2.66], "Nb": [3.21]}}], "crosses_this_far_from_the_axis_A": 0.9, "higher_paths_tops_eV": [4.21]}, "structures": {"about": "Cartesian positions in Å, from rev-vdW-DF2, of the guest and of 24 of the sheet's atoms about its way.", "cell": [[13.329, 0.0, 0.0], [-6.664, 11.543, 0.0], [0.0, 0.0, 17.0]], "empty": ["Nb -1.89 1.09 -0.05", "S 0.00 0.00 -1.00", "S -1.65 2.89 1.57", "S -1.70 2.93 -1.62", "Nb 1.61 -4.82 0.00", "Nb 0.01 -2.19 -0.06", "S 1.67 -2.87 1.56", "S 1.69 -2.93 -1.63", "Nb 1.90 1.09 -0.06", "S 3.32 -0.01 1.56", "S 3.38 0.00 -1.63", "Nb 0.00 3.83 -0.02", "S 1.65 2.88 1.57", "S 1.69 2.93 -1.63", "Nb 3.33 -1.92 -0.03", "Nb 4.98 1.02 0.00", "Nb -4.98 1.02 0.00", "S -3.33 -0.01 1.57", "S -3.38 0.00 -1.62", "Nb -1.61 -4.82 0.00", "S 0.00 -5.79 1.59", "Nb -3.31 -1.92 -0.02", "S -1.67 -2.87 1.57", "S -1.69 -2.93 -1.63"], "landing_from_above": ["Sn -0.75 -0.44 2.55", "Nb -1.74 0.96 -0.15", "S 0.03 0.03 -1.51", "S -1.60 2.78 1.54", "S -1.67 2.92 -1.62", "Nb 1.62 -4.78 0.02", "Nb -0.05 -1.97 -0.16", "S 1.60 -2.77 1.53", "S 1.69 -2.90 -1.62", "Nb 1.76 1.03 -0.12", "S 3.25 0.00 1.55", "S 3.37 0.01 -1.62", "Nb 0.01 3.83 -0.03", "S 1.63 2.82 1.55", "S 1.70 2.93 -1.62", "Nb 3.32 -1.90 -0.04", "Nb 4.97 0.99 0.03", "Nb -4.94 0.96 0.03", "S -3.27 -0.02 1.60", "S -3.38 -0.01 -1.63", "Nb -1.64 -4.78 0.04", "S 0.00 -5.76 1.62", "Nb -3.34 -1.92 -0.03", "S -1.65 -2.82 1.59", "S -1.71 -2.93 -1.62"], "landing_from_below": ["Sn 0.00 -1.75 -3.17", "Nb -1.85 1.07 -0.02", "S 0.00 0.05 -1.20", "S -1.66 2.88 1.59", "S -1.68 2.91 -1.61", "Nb 1.63 -4.82 0.00", "Nb 0.00 -2.11 0.02", "S 1.66 -2.88 1.57", "S 1.72 -2.93 -1.62", "Nb 1.85 1.07 -0.02", "S 3.31 -0.01 1.59", "S 3.36 0.01 -1.62", "Nb 0.00 3.83 -0.01", "S 1.66 2.88 1.59", "S 1.68 2.91 -1.61", "Nb 3.33 -1.90 -0.02", "Nb 4.96 0.99 0.00", "Nb -4.96 0.99 0.00", "S -3.31 -0.01 1.59", "S -3.36 0.01 -1.62", "Nb -1.63 -4.82 0.00", "S 0.00 -5.78 1.56", "Nb -3.33 -1.90 -0.02", "S -1.66 -2.88 1.57", "S -1.72 -2.93 -1.62"], "top_of_the_path": ["Sn 0.00 -0.90 -0.27", "Nb -1.85 1.22 -0.40", "S 0.00 0.52 -2.15", "S -1.58 2.83 1.39", "S -1.71 3.12 -1.83", "Nb 1.76 -4.99 0.10", "Nb 0.00 -3.08 1.19", "S 2.15 -3.10 2.06", "S 1.56 -2.95 -1.17", "Nb 1.85 1.22 -0.40", "S 3.18 0.12 1.47", "S 3.37 -0.12 -1.68", "Nb -0.01 3.97 -0.16", "S 1.58 2.84 1.39", "S 1.71 3.12 -1.83", "Nb 3.38 -1.91 0.14", "Nb 4.95 1.00 -0.07", "Nb -4.96 0.99 -0.07", "S -3.18 0.12 1.47", "S -3.38 -0.12 -1.69", "Nb -1.76 -4.98 0.10", "S 0.00 -5.65 1.75", "Nb -3.39 -1.91 0.14", "S -2.15 -3.09 2.05", "S -1.56 -2.95 -1.17"]}, "run_times": ["relaxation with rev-vdW-DF2 in our DFT code (3 atoms): 11 s on 8 vCPUs (AMD EPYC).", "starting structures, relaxed by the learned potential PET-MAD-S 1.6 (47 atoms): 49 s on 4 vCPUs (AMD EPYC).", "rev-vdW-DF2 relaxations in our DFT code, with searches for lower electronic states, 26 runs (47 to 48 atoms): 53 to 324 s each on 16 vCPUs (AMD EPYC, Intel Xeon).", "a search for resting places and paths, by the learned potential PET-MAD-S 1.6 (48 atoms): 876 s on 8 vCPUs (Intel Xeon).", "rev-vdW-DF2 climbing elastic band in our DFT code, with a search for lower electronic states at its top, 4 runs (48 atoms): 284 to 636 s each on 16 vCPUs (AMD EPYC, Intel Xeon).", "single points in our DFT code, with searches for lower electronic states, by rev-vdW-DF2, r²SCAN+rVV10, RPBE, 6 runs (1 to 48 atoms): 150 to 3,911 s each on 16 vCPUs (AMD EPYC, Intel Xeon, Intel Xeon Platinum 8259CL).", "single points in our DFT code, with searches for lower electronic states, by rev-vdW-DF2 (47 atoms): 131 s on 16 vCPUs (Intel Xeon).", "rev-vdW-DF2 relaxation of the solid metal in our DFT code (2 atoms): 22 s on 8 vCPUs (AMD EPYC)."]}